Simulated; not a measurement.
{"formula": "Y2TiRuSi2", "space_group": "P-4m2", "property": "electric field gradients and quadrupole couplings", "method": {"name": "r²SCAN", "program": "dft", "known_error": "In our tests on 74 crystals, none a known magnet or with a U, 83 quadrupole couplings lay typically 10% from the measured ones, but small ones can be far off, and in four salts with nearly degenerate d orbitals Fe's Mössbauer splittings were mostly 1.6 to 3 times too large."}, "notes": ["The gradients are for atoms at rest. Vzz is the tensor's principal value of largest size. A coupling is the size of eQVzz/h, for the isotope's tabulated quadrupole moment Q (Stone, IAEA, INDC(NDS)-0833, 2021).", "The gradients are those of the magnetic state, whose order, uneven filling of the orbitals or slight distortion can give a site a gradient or an asymmetry that the structure's symmetry forbids. Where it makes a site's atoms differ, the largest is given. An NQR line leaves out the hyperfine field of that order, which would split it."], "caution": "Some of these results are doubtful; see the notes after them.", "structure": {"cell": {"a": 3.944, "c": 7.465}, "sites": [["Y", "2g", 0, 0.5, 0.3462], ["Ti", "1a", 0, 0, 0], ["Ru", "1b", 0.5, 0.5, 0], ["Si", "2g", 0, 0.5, 0.7782]], "relaxed_in": "r²SCAN", "starting_structure": "a calculated one from the Open Quantum Materials Database"}, "values": {"sites": {"Y": {"Vzz_1e21_V_per_m2": -2.27, "asymmetry": 0.56}, "Ti": {"Vzz_1e21_V_per_m2": 1.43, "asymmetry": 0.0, "Vzz_axis": "along c", "isotope": "49Ti", "quadrupole_coupling_size_MHz": 8.53, "highest_NQR_line_MHz": 1.83}, "Ru": {"Vzz_1e21_V_per_m2": 0.03}, "Si": {"Vzz_1e21_V_per_m2": -1.73, "asymmetry": 0.73}}}, "ground_state": {"method": "r²SCAN", "program": "dft", "energy_above_hull_meV_per_atom": 64, "magnetic_order": "ferrimagnetic", "kind_of_order_is_decided_in_this_method": false}, "notes_on_the_results": {"notes": ["At Y, Ru and Si, a coarser mesh of k-points may change the gradient by up to a quarter, or by 0.04 × 10²¹ V/m² where it is small.", "At Ru the asymmetry comes out as 0.00, and 101Ru's coupling and highest NQR line as 0.289 and 0.087 MHz. Only Vzz is given as a value, and it shows only that the gradient is near zero, since in a metal so small a one may be mostly the k-mesh's noise.", "The remaining notes are on the crystal's structure and ground state.", "The magnetic order is undecided, since the lowest states are too close to rank with confidence. DFT often gives a metal weak moments that the real one lacks, so this one's may not be real."]}, "run_times": {"this_property": ["r²SCAN single point with electric field gradients, 2 runs (6 atoms, spin-polarised): 30 s (1,536 k-points) and 55 s (3,388 k-points) on 16 vCPUs (AMD EPYC)."]}}